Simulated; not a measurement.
{"formula": "Ge", "space_group": "Fd-3m", "property": "relaxed structure and ground state", "method": {"name": "PBE0", "program": "dft", "in_general": "The crystal is relaxed with density functional theory in a plane-wave PAW code, using PBE0, a hybrid functional with a quarter of exact exchange, with spin. DFT starts from a learned potential's guess (PET-MAD or PET-OMat) where that lies near the starting structure, and from the starting structure too where the guess goes far. A few collinear magnetic orders are tried wherever a moment survives, and the relaxation keeps the starting symmetry unless such an order lowers it. All this is at 0 K, for perfectly ordered crystals, without zero-point energy, spin–orbit coupling, a Hubbard U or long-range dispersion forces. Here r²SCAN relaxes each crystal first and searches its magnetic orders. PBE0 then relaxes it again on a coarser k-mesh, and its energy is corrected to the usual mesh by the change that r²SCAN shows between the two. In HSE06, where we tested it, that leaves an error of about 2 meV per atom in an insulator, and up to 20 in a metal. Where both functionals give a crystal no moments and a gap of over 0.15 eV, and r²SCAN shows that the coarser mesh displaces its structure, that is corrected in the same way.", "caveats": ["PBE0 is meant for wide gaps. In our tests, those that it put under 5 eV were 0.5 eV too wide on average, though ZnO's and AgCl's were a little too narrow."]}, "values": {"volume_Å3_per_atom": 22.87, "density_g_per_cm3": 5.27, "formation_energy_eV_per_atom": -0.002, "band_gap_eV": 1.3, "least_direct_gap_eV": 1.3, "magnetic_order": "none"}, "structure": {"origin_choice": 2, "cell": {"a": 5.677}, "sites": [["Ge", "8a", 0.125, 0.125, 0.125]], "relaxed_in": "PBE0", "starting_structure": "a measured one from the Crystallography Open Database", "before_relaxation": {"space_group": "Fd-3m", "origin_choice": 2, "cell": {"a": 5.658}, "sites": [["Ge", "8a", 0.125, 0.125, 0.125]]}}, "measured": ["Measured at 298 K: a = 5.658 Å (Hom et al., Journal of Applied Crystallography, 1975; COD 9011999). The relaxed volume is 1.0% larger."], "notes_on_the_results": {"notes": ["Relaxed Ge: space group Fd-3m, 2 atoms in the primitive cell, 22.87 Å³ per atom, 5.27 g/cm³", "Neighbours: Ge has 4 Ge at 2.46 Å [tetrahedron].", "Formation energy: −0.002 eV per atom, from Ge (space group Fd-3m).", "Magnetism: no moments.", "r²SCAN had relaxed the crystal to 22.82 Å³ per atom.", "Band gap (PBE0): 1.30 eV, direct, at Γ. On this structure r²SCAN's gap is 0.35 eV, and direct. PBE0 is meant for wide gaps. In our tests, those that it put under 5 eV were 0.5 eV too wide on average, though ZnO's and AgCl's were a little too narrow."]}, "run_times": {"this_calculation": ["r²SCAN single point, 4 runs (2 atoms): from 1 s (9×9×9 k-mesh) to 3 s (1,024 k-points) on 4 vCPUs (Intel Xeon), summing to 7 s.", "r²SCAN relaxation (2 atoms, 7×7×7 k-mesh, 4 steps): 2 s on 4 vCPUs (Intel Xeon 6975P-C).", "PBE0 relaxation (2 atoms, 6×6×6 k-mesh, 3 steps): 14 s on 16 vCPUs (Intel Xeon).", "r²SCAN single point with band energies, 3 runs (2 atoms, 8×8×8 k-mesh): from 1 s (bands at 13 k-points) to 4 s (bands at 96 k-points) on 4 vCPUs (Intel Xeon), summing to 8 s.", "PBE0 single point (2 atoms, 7×7×7 k-mesh): 5 s on 16 vCPUs (Intel Xeon).", "PBE0 single point with band energies (2 atoms, 7×7×7 k-mesh, bands at 3 k-points): 43 s on 16 vCPUs (Intel Xeon).", "Together these used 18 vCPU-minutes."]}}